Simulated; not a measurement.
{"material": "P6₃/mmc C(0001) on I4/mmm In(101)", "family": "joints between two conductors", "design": {"substrate": "In", "film": "C P6_3/mmc", "fit": 1}, "method": "One abrupt interface between two stoichiometric slabs in vacuum, at 0 K, with the film strained to the substrate. Indices are on the axes of each space group's standard setting. Each crystal was relaxed beforehand in r²SCAN+rVV10 in VASP. The learned potential PET-MAD ranked its faces and endings, and with D3 chose the arrangement, and but for magnetic metals and some other magnets set the film's thinning and inner displacements and each slab's far face, which DFT holds as they are. r²SCAN+rVV10 in our DFT code (PAW, 480 eV, dipole correction) relaxed up to 6 Å on each side of the interface, and the same atoms of each slab alone, for up to three pairs of endings. The values are those of the pair with the highest work of separation less the cost of its two cuts, which is the potential's less what the bare slabs gain in DFT.", "check_against_measurements": {"summary": "The works were compared with published values for 30 pairs. The 6 pairs of solid elements, whose values rest on estimated surface energies, were 0.27 J/m² off (root mean square), but the 24 of a metal on a carbide, nitride or boride, mostly measured as liquid drops and then raised by 28% (the median by which the solid metals' calculated surface energies exceed their liquids' measured surface tensions), were 1.3 J/m² too high on average, and their differences hardly beat predicting none (1.15 against 1.26 J/m²). The work functions of 41 faces, nearly all of elements, were 0.31 eV off, and 0.11 eV too low on average. Works between other compounds, and the distance, are unchecked. About a fifth of the library was added after this comparison: most of its magnets, ordered alloys and semimetals, every crystal of over 24 atoms, and those with Pr, Nd or a noble gas.", "properties": {"work of separation": {"bar": "missed, with an error in a change of 1.18 J/m², against a bar of 0.45 and 1.44 for predicting no change", "least_change_taken_as_resolved": "1.45 J/m²"}, "contact potential": {"bar": "missed, with an error in a change of 0.41 eV, against a bar of 0.30 and 0.82 for predicting no change", "least_change_taken_as_resolved": "0.45 eV"}}}, "warnings": ["Nothing tests how far the two crystals would react in time, or whether this interface could be grown. Other faces, endings or oxygen contents can give very different values."], "caution": "Some of these results are doubtful; see the notes after them.", "substrate": {"formula": "In", "space_group": "I4/mmm", "face": "(101)", "cells_in_the_ending": 1, "outer_planes_before_relaxing": "In, In at 2.7 Å", "bare_work_function_eV": 4.01}, "film": {"formula": "C", "space_group": "P6_3/mmc", "face": "(0001)", "cells_in_the_ending": 1, "outer_planes_before_relaxing": "C₂, C₂ at 3.3 Å", "note": "The lattice lengths are the unstrained crystal's, and the bare levels the strained film's.", "bare_work_function_eV": 4.24}, "fit": "13 cells of C(0001) on 7 of In(101), with [2-750] along [15-1], in 66.7 Å² and 139 atoms; the film is strained by −0.6% and −1.2% in the plane and +0.3% along its normal", "values": {"work_of_separation_J_per_m2": 0.35, "shortest_distance_across_A": 3.62, "contact_potential_eV": 0.23}, "standard_errors": {"contact_potential_eV": 0.08}, "definitions": {"work_of_separation_J_per_m2": "The energy to part the interface into two relaxed slabs, with the film still strained.", "shortest_distance_across_A": "The shortest distance between an atom of the substrate and one of the film.", "contact_potential_eV": "The film's work function less the substrate's, on the bare faces that join.", "standard_errors": "Rough allowances for tied endings, a field in a slab, charge in r²SCAN's bands or a semimetal's gap on the k-mesh. They aren't statistical, and leave out the method's own error."}, "search": ["the learned potential PET-MAD, with D3's dispersion, relaxed 32 placings, and has a work of separation of 0.09 J/m² for this one", "C ends, before relaxing and in one cell of its face, in C₂, C₂ at 3.3 Å"], "other_endings": [], "bonding": "shortest distance across 3.62 Å (C–In, the film's atom first); contacts within 1.17 times their covalent radii and 0.7 Å of both atoms' shortest: none", "structure": {"cell_A": [[-8.267, 2.882, 0.0], [-6.614, -5.764, 0.0], [0.0, 0.0, 38.4]], "symbols": "In In In In In In In In In In In In In In In In In In In In In In In In In In In In In In In In In In In C C C C C C C C C C C C C C C C C C C C C C C C C C C C C C C C C C C C C C C C C C C C C C C C C C C C C C C C C C C C C C C C C C C C C C C C C C C C C C C C C C C C C C C C C C C C C C C C C C C C C C C C", "substrate_atoms": 35, "positions_from_the_learned_potential_A": [[-9.92, -1.83, 6.94], [-8.27, -2.82, 9.65], [-8.27, -0.91, 12.28], [-9.94, -1.86, 14.91], [-11.62, -2.86, 17.61], [-8.27, 1.05, 6.94], [-6.61, 0.06, 9.65], [-6.61, 1.97, 12.28], [-8.29, 1.02, 14.91], [-9.97, 0.01, 17.61], [-6.61, -1.83, 6.94], [-4.96, -2.82, 9.65], [-4.96, -0.91, 12.28], [-6.64, -1.86, 14.92], [-8.33, -2.85, 17.62], [-4.96, 1.05, 6.94], [-3.31, 0.06, 9.65], [-9.92, -3.79, 12.28], [-4.98, 1.01, 14.91], [-6.67, 0.04, 17.61], [-3.31, -1.83, 6.94], [-9.92, 0.06, 9.65], [-1.65, -0.91, 12.28], [-3.33, -1.86, 14.91], [-5.01, -2.86, 17.62], [-8.27, -4.71, 6.94], [-6.61, -5.7, 9.65], [-6.61, -3.79, 12.28], [-8.29, -4.74, 14.91], [-3.35, 0.02, 17.63], [-13.23, -1.83, 6.94], [-11.57, -2.82, 9.65], [-11.57, -0.91, 12.28], [-13.25, -1.86, 14.91], [-6.66, -5.74, 17.61], [-8.65, 0.16, 31.46], [-9.92, -0.43, 31.46], [-8.67, 0.15, 27.94], [-9.82, 0.97, 27.94], [-8.69, 0.13, 24.46], [-9.96, -0.46, 24.46], [-8.7, 0.12, 21.11], [-9.85, 0.94, 21.11], [-10.04, -1.83, 31.46], [-11.32, -2.42, 31.46], [-10.07, -1.84, 27.94], [-11.21, -1.03, 27.94], [-10.09, -1.86, 24.46], [-11.36, -2.45, 24.46], [-10.1, -1.87, 21.08], [-11.25, -1.06, 21.08], [-11.44, -3.83, 31.46], [-6.1, 1.34, 31.46], [-11.47, -3.84, 27.94], [-12.61, -3.03, 27.94], [-11.49, -3.85, 24.46], [-6.15, 1.32, 24.46], [-11.5, -3.87, 21.1], [-12.65, -3.06, 21.11], [-11.06, 0.38, 31.46], [-4.07, -3.09, 31.46], [-11.09, 0.37, 27.94], [-3.96, -1.7, 27.94], [-11.11, 0.36, 24.46], [-4.11, -3.11, 24.46], [-11.12, 0.35, 21.1], [-4.0, -1.72, 21.11], [-12.46, -1.61, 31.46], [-13.73, -2.2, 31.46], [-12.49, -1.62, 27.94], [-5.36, -3.69, 27.94], [-12.51, -1.64, 24.45], [-13.78, -2.23, 24.46], [-12.52, -1.65, 21.1], [-5.4, -3.72, 21.12], [-7.25, 2.16, 31.46], [-8.52, 1.57, 31.46], [-7.27, 2.15, 27.94], [-6.76, -5.69, 27.94], [-7.29, 2.13, 24.46], [-8.56, 1.54, 24.46], [-7.3, 2.12, 21.12], [-0.18, 0.05, 21.13], [-5.21, -2.28, 31.46], [-6.48, -2.87, 31.46], [-5.24, -2.29, 27.94], [-6.38, -1.47, 27.94], [-5.26, -2.3, 24.46], [-6.53, -2.89, 24.46], [-5.27, -2.31, 21.13], [-6.41, -1.5, 21.12], [-6.61, -4.27, 31.46], [-7.88, -4.86, 31.46], [-6.64, -4.28, 27.94], [-7.78, -3.47, 27.94], [-6.66, -4.3, 24.46], [-7.93, -4.89, 24.46], [-6.67, -4.31, 21.12], [-7.81, -3.5, 21.12], [-1.4, -0.5, 31.46], [-2.67, -1.09, 31.46], [-1.42, -0.51, 27.94], [-2.57, 0.3, 27.94], [-1.44, -0.53, 24.46], [-2.71, -1.12, 24.46], [-1.46, -0.54, 21.12], [-2.6, 0.28, 21.12], [-7.63, -2.05, 31.46], [-8.9, -2.65, 31.46], [-7.65, -2.07, 27.94], [-8.8, -1.25, 27.94], [-7.68, -2.08, 24.46], [-8.95, -2.67, 24.46], [-7.69, -2.09, 21.11], [-8.83, -1.28, 21.09], [-9.03, -4.05, 31.46], [-3.69, 1.12, 31.46], [-9.05, -4.06, 27.94], [-10.2, -3.25, 27.94], [-9.07, -4.08, 24.46], [-3.73, 1.09, 24.45], [-9.08, -4.08, 21.11], [-10.23, -3.27, 21.09], [-3.81, -0.28, 31.46], [-5.08, -0.87, 31.46], [-3.84, -0.29, 27.94], [-4.98, 0.52, 27.94], [-3.86, -0.31, 24.46], [-5.13, -0.9, 24.46], [-3.87, -0.31, 21.12], [-5.01, 0.5, 21.11], [-6.23, -0.06, 31.46], [-7.5, -0.65, 31.46], [-6.25, -0.07, 27.94], [-7.4, 0.74, 27.94], [-6.27, -0.08, 24.46], [-7.55, -0.68, 24.46], [-6.28, -0.09, 21.12], [-7.43, 0.71, 21.12]], "relaxed_positions_A": [[-9.92, -1.83, 6.94], [-8.27, -2.82, 9.65], [-8.27, -0.91, 12.28], [-9.75, -1.76, 14.92], [-11.15, -2.63, 17.58], [-8.27, 1.05, 6.94], [-6.61, 0.06, 9.65], [-6.61, 1.97, 12.28], [-8.1, 1.13, 14.91], [-9.5, 0.25, 17.58], [-6.61, -1.83, 6.94], [-4.96, -2.82, 9.65], [-4.96, -0.91, 12.28], [-6.45, -1.75, 14.92], [-7.83, -2.64, 17.58], [-4.96, 1.05, 6.94], [-3.31, 0.06, 9.65], [-9.92, -3.79, 12.28], [-4.79, 1.13, 14.91], [-6.19, 0.25, 17.57], [-3.31, -1.83, 6.94], [-9.92, 0.06, 9.65], [-1.65, -0.91, 12.28], [-3.14, -1.75, 14.91], [-4.53, -2.63, 17.58], [-8.27, -4.71, 6.94], [-6.61, -5.7, 9.65], [-6.61, -3.79, 12.28], [-8.09, -4.63, 14.91], [-2.9, 0.26, 17.55], [-13.23, -1.83, 6.94], [-11.57, -2.82, 9.65], [-11.57, -0.91, 12.28], [-13.06, -1.75, 14.92], [-6.19, -5.53, 17.57], [-8.69, 0.04, 31.33], [-9.96, -0.56, 31.33], [-8.71, 0.02, 27.81], [-9.86, 0.84, 27.81], [-8.67, 0.15, 24.49], [-9.94, -0.44, 24.49], [-8.73, 0.1, 21.17], [-9.87, 0.92, 21.18], [-10.09, -1.96, 31.33], [-11.36, -2.55, 31.33], [-10.11, -1.97, 27.81], [-11.26, -1.16, 27.81], [-10.07, -1.84, 24.49], [-11.34, -2.43, 24.49], [-10.13, -1.89, 21.17], [-11.27, -1.08, 21.17], [-11.49, -3.95, 31.33], [-6.15, 1.22, 31.33], [-11.51, -3.97, 27.81], [-12.66, -3.15, 27.81], [-11.47, -3.83, 24.49], [-6.13, 1.33, 24.49], [-11.53, -3.89, 21.17], [-12.67, -3.07, 21.17], [-11.11, 0.26, 31.33], [-4.11, -3.22, 31.33], [-11.13, 0.25, 27.81], [-4.01, -1.82, 27.81], [-11.09, 0.37, 24.49], [-4.09, -3.1, 24.49], [-11.15, 0.32, 21.18], [-4.02, -1.74, 21.17], [-12.5, -1.74, 31.33], [-13.78, -2.33, 31.33], [-12.53, -1.75, 27.81], [-5.41, -3.82, 27.81], [-12.48, -1.62, 24.49], [-13.76, -2.21, 24.49], [-12.55, -1.67, 21.17], [-5.42, -3.74, 21.17], [-7.29, 2.03, 31.33], [-8.56, 1.44, 31.33], [-7.32, 2.02, 27.81], [-6.81, -5.81, 27.81], [-7.27, 2.15, 24.49], [-8.54, 1.56, 24.49], [-7.33, 2.1, 21.17], [-0.21, 0.03, 21.18], [-5.25, -2.4, 31.33], [-6.53, -2.99, 31.33], [-5.28, -2.41, 27.81], [-6.42, -1.6, 27.81], [-5.23, -2.28, 24.49], [-6.51, -2.88, 24.49], [-5.3, -2.33, 21.17], [-6.44, -1.52, 21.17], [-6.65, -4.4, 31.33], [-7.93, -4.99, 31.33], [-6.68, -4.41, 27.81], [-7.82, -3.6, 27.81], [-6.64, -4.28, 24.49], [-7.91, -4.87, 24.49], [-6.7, -4.33, 21.18], [-7.84, -3.52, 21.17], [-1.44, -0.63, 31.33], [-2.71, -1.22, 31.33], [-1.46, -0.64, 27.81], [-2.61, 0.17, 27.81], [-1.42, -0.51, 24.49], [-2.69, -1.11, 24.49], [-1.48, -0.56, 21.18], [-2.62, 0.25, 21.17], [-7.67, -2.18, 31.33], [-8.94, -2.77, 31.33], [-7.7, -2.19, 27.81], [-8.84, -1.38, 27.81], [-7.65, -2.06, 24.49], [-8.93, -2.66, 24.49], [-7.72, -2.11, 21.17], [-8.86, -1.3, 21.17], [-9.07, -4.18, 31.33], [-3.73, 1.0, 31.33], [-9.1, -4.19, 27.81], [-10.24, -3.37, 27.81], [-9.05, -4.06, 24.49], [-3.71, 1.11, 24.49], [-9.11, -4.11, 21.18], [-10.25, -3.29, 21.17], [-3.86, -0.41, 31.33], [-5.13, -1.0, 31.33], [-3.88, -0.42, 27.81], [-5.03, 0.4, 27.81], [-3.84, -0.29, 24.49], [-5.11, -0.88, 24.49], [-3.9, -0.34, 21.17], [-5.04, 0.48, 21.17], [-6.27, -0.19, 31.33], [-7.54, -0.78, 31.33], [-6.3, -0.2, 27.81], [-7.44, 0.62, 27.81], [-6.25, -0.07, 24.49], [-7.53, -0.66, 24.49], [-6.31, -0.12, 21.17], [-7.46, 0.7, 21.17]], "largest_force_eV_per_A": 0.17}, "notes_on_the_results": {"warnings": ["C has few states at its Fermi level, which its faces, strain or doping can therefore move, and it's calculated without spin–orbit coupling. On this k-mesh its slab shows a gap of 0.17 eV, within which that level is unsure, and the standard errors allow half of it.", "The calculated cell of In differs in shape from its measured one by over 5%, so the fit and the strains may not be the real crystal's."]}, "run_times": ["structure search with the learned potential PET-MAD and D3 (139 atoms): 422 s on 16 vCPUs (Intel Xeon).", "r²SCAN+rVV10 relaxation of a slab in our DFT code, 3 runs (35 to 139 atoms): 73 to 455 s each on 16 vCPUs (Intel Xeon).", "r²SCAN+rVV10 single point of a slab in our DFT code (139 atoms): 332 s on 60 vCPUs (Intel Xeon).", "r²SCAN+rVV10 single point of a slab in our DFT code, 2 runs (35 to 104 atoms): 121 to 192 s each on 16 vCPUs (Intel Xeon)."]}